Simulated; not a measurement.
{"formula": "NaV5Te8", "space_group": "Cm", "property": "altermagnetism and spin splitting", "method": {"name": "r²SCAN+rVV10", "program": "dft", "known_error": "Its classing of a given order agreed with a second analysis for all 137 antiferromagnets in our tests, so it is as sure as the calculated order and structure."}, "notes": ["The values leave out spin–orbit coupling.", "The remaining notes are on the crystal's structure and ground state.", "r²SCAN+rVV10 can choose the wrong magnetic order, or give one to a crystal that really has none."], "caution": "The crystal's structure or ground state is in some doubt; see the notes after the results.", "values": {"is_altermagnet": false, "largest_spin_moment_within_a_sphere_μB": 2.14}, "structure": {"cell": {"a": 20.561, "b": 3.939, "c": 9.322, "beta": 106.99}, "sites": [["Na", "2a", 0, 0, 0], ["V", "2a", 0.1331, 0, 0.4754], ["V", "2a", 0.1809, 0, 0.8335], ["V", "2a", 0.4617, 0, 0.4986], ["V", "2a", 0.7588, 0, 0.1387], ["V", "2a", 0.8287, 0, 0.5159], ["Te", "2a", 0.0476, 0, 0.6455], ["Te", "2a", 0.2383, 0, 0.3385], ["Te", "2a", 0.3088, 0, 0.9988], ["Te", "2a", 0.397, 0, 0.7086], ["Te", "2a", 0.5513, 0, 0.3075], ["Te", "2a", 0.6313, 0, 0.9814], ["Te", "2a", 0.7184, 0, 0.6536], ["Te", "2a", 0.8975, 0, 0.3128]], "relaxed_in": "r²SCAN+rVV10", "starting_structure": "a calculated one from the Alexandria database"}, "ground_state": {"method": "r²SCAN+rVV10", "program": "dft", "energy_above_hull_meV_per_atom": 43, "magnetic_order": "antiferromagnetic"}, "notes_on_the_results": {"notes": ["In the calculated order, spins are parallel out to 3.19 Å, and opposed in all of the V4–V5 pairs at 3.39 Å and in none of the V3–V5 pairs at 3.41 Å. An element's sites are numbered as they come in the structure. The real crystal's pattern can be another.", "It isn't an altermagnet, since a translation takes one spin's atoms to the other's, which makes the two spins' bands the same at every k-point. None of the orders that were searched is one.", "The remaining notes are on the crystal's structure and ground state.", "Calculated moments can open a gap as narrow as this crystal's in one that is really a metal, as r²SCAN's do in TaSe₂, though a real gap may also be wider."]}}